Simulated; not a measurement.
{"material": "A free film of β (C2/m) Ga2O3 with (100) faces, 6 layers of cations thick, in a 2×1 cell, at its crystal's own lattice, bare, doped with 1 × (2 Mg for Ga and 1 O vacancy) in the cell", "series": ["A free film of β (C2/m) Ga2O3 with (100) faces, 6 layers of cations thick, in a 2×1 cell, at its crystal's own lattice, bare, doped with 1 × (a dopant's neutral group) in the cell. What changes is the dopant."], "method": "Plane-wave PAW DFT in VASP 6.6.1, with static nuclei and a 600 eV cutoff, on a neutral periodic film of Ga22Mg2O35 with 14 Å of vacuum and a dipole correction. It was cut from the crystal's r²SCAN+rVV10 structure (indexed on a cell of 12.246, 3.042 and 5.813 Å at 90.0°, 103.8° and 90.0°), with a face of 6.084 × 5.813 Å at 90.0°. Energies are on a 3×3 k-mesh. Levels are on a 3×4 one with Γ, which can miss a band's edge, and so are HSE06's energies, as differences from r²SCAN+rVV10's. One-shot HSE06 is HSE06's energy and levels on r²SCAN+rVV10's orbitals, without self-consistency. There is no vibrational energy, substrate or electrode. The cell has 24 cation sites, 4 in each layer, so the dopants aren't dilute. At each depth the learned potential PET-MAD, with an electrostatic term of ours, searched their sites and surroundings, from the undoped film's r²SCAN+rVV10 structure. The dopants stay in the named layers of cations, or for an anion beside them, and anything that only balances their charge may lie about a layer further. The middle is only 2 layers under a face's, so it isn't the bulk. It is both central layers, which dopants may share, so the sign of the vacuum's step there can depend on which the search took. r²SCAN+rVV10 relaxed the lowest few, with every atom free and steps from PET-MAD, and the other functionals' values are single points on the lowest that keeps the phase, or failing that the lowest. For the solution energy the undoped film takes up 2 cations of rock-salt MgO and gives off 2 cations of β-Ga2O3. By our own mark, a doped film keeps its phase if the bonds of the half of its cations that lie furthest from the dopants are, as vectors, within 0.16 Å of the undoped film's on average.", "known_errors": ["r²SCAN+rVV10's segregation energies, against 4 estimated from annealed surfaces (Y in ZrO2 and Al2O3, Ca in MgO and Mg in Al2O3): 143% off on average (our mark is 50%), and 3 are too large in size; 4 of 4 have the right sign. This missed our marks. Their trends across dopants, and the solution energies, are unchecked.", "The crystals' ionisation energies in HSE06, one-shot or self-consistent, against 9 from photoemission on oxides and GaN: 7% off on average (our mark is 10%), and 3 are too large in size; the changes between them are 71% off (mark 50%), and 24 of 27 go the right way. This missed our marks.", "A search with twice the effort, from another seed, found a lower form, by over 0.05 eV a cell, in 3 of 35 of the dopants' depths that keep their phase. The largest gain was 1.05 eV a cell, or 70% of their mean solution energy.", "In PBEsol, Quantum ESPRESSO's energies for each area differ from VASP's by 1.1% on average, in 82 of our bare films.", "On average over the 11 of our bare Ga2O3 films that had both, one-shot HSE06 differs from self-consistent HSE06 by 0.3% in the energy for each area, +0.09 eV (+1.2%) in the ionisation energy and +0.02 eV (+0.5%) in the gap.", "A dopant's own empty level may be further off. One-shot gaps are wider than self-consistent ones by 10% in TiO2, 32% in CeO2, and within 5% of them in our other compounds that had both.", "A doped film often has several nearly tied forms, and which is lowest can change the vacuum's step by 1 eV, or as much as its whole size."], "thickness_at_the_crystal's_density_nm": 1.78, "segregation_energy_eV_per_Mg": {"about": "The film's energy with the dopants there, over that with them in its middle.", "in the top layer": {"r²SCAN+rVV10": -0.376, "r²SCAN": -0.302, "PBEsol": -0.273, "LDA": -0.35, "one-shot HSE06": -0.291, "methods_agree_on_the_sign": "yes"}, "in the second layer": {"r²SCAN+rVV10": -0.111, "r²SCAN": -0.113, "PBEsol": -0.11, "LDA": -0.102, "one-shot HSE06": -0.116, "methods_agree_on_the_sign": "yes"}}, "about_the_edges": "Against the vacuum beside each face. The film's own edges are its last filled and first empty levels, wherever in the film they lie.", "the_undoped_film's_own_edges_eV": {"r²SCAN+rVV10": {"top": {"ionisation_energy": 7.34, "electron_affinity": 4.44}, "bottom": {"ionisation_energy": 7.34, "electron_affinity": 4.44}, "gap": 2.9}, "one-shot HSE06": {"top": {"ionisation_energy": 8.18, "electron_affinity": 4.12}, "bottom": {"ionisation_energy": 8.18, "electron_affinity": 4.12}, "gap": 4.05}}, "about_the_sites": "Coordinations are Hoppe's effective ones, with their weighted bond lengths, and charges are Bader's. A vacancy's place is the undoped film's O site that is left over when the others are paired with the doped film's anions. Those often move so that two or more sites share the vacancy, and another of them, a few Å away, could then as well have been given.", "with_the_dopants": {"in the top layer": {"search": "PET-MAD relaxed 796 starts, of which 0 left the phase, and r²SCAN+rVV10 relaxed 3. The others ended +0.03 and +0.37 eV from this one.", "r²SCAN+rVV10_change_in_the_bonds_far_from_them_A": 0.0, "that_change_in_each_layer_from_the_top_A": [0.68, 0.12, 0.02, 0.01, 0.0, 0.0], "solution_energy_eV_per_Mg": {"r²SCAN+rVV10": 0.696, "r²SCAN": 0.672, "PBEsol": 0.62, "LDA": 0.64, "one-shot HSE06": 0.6, "methods_agree_on_the_sign": "yes"}, "change_from_the_undoped_film_in_the_top's_vacuum_over_the_bottom's_eV": {"r²SCAN+rVV10": -0.24, "r²SCAN": -0.24, "PBEsol": -0.31, "LDA": -0.31}, "the_film's_own_edges_eV": {"r²SCAN+rVV10": {"top": {"ionisation_energy": 6.79, "electron_affinity": 4.12}, "bottom": {"ionisation_energy": 7.03, "electron_affinity": 4.36}, "gap": 2.67}, "one-shot HSE06": {"top": {"ionisation_energy": 7.66, "electron_affinity": 3.81}, "bottom": {"ionisation_energy": 7.9, "electron_affinity": 4.05}, "gap": 3.85}}, "r²SCAN+rVV10_sites": [{"what": "Mg", "depth_under_the_top_layer_A": 0.78, "coordination": 3.5, "bond_A": 1.978, "bader_charge_e": 1.67}, {"what": "Mg", "depth_under_the_top_layer_A": -0.56, "distances_to_those_before_A": [2.85], "coordination": 4.0, "bond_A": 1.965, "bader_charge_e": 1.68}, {"what": "O vacancy", "depth_under_the_top_layer_A": -0.66, "distances_to_those_before_A": [2.93, 2.08]}]}, "in the second layer": {"search": "PET-MAD relaxed 797 starts, of which 0 left the phase, and r²SCAN+rVV10 relaxed 1. Of PET-MAD's starts, 1 came from the forms that like dopants or hosts take.", "r²SCAN+rVV10_change_in_the_bonds_far_from_them_A": 0.01, "that_change_in_each_layer_from_the_top_A": [0.14, 0.64, 0.06, 0.01, 0.0, 0.0], "solution_energy_eV_per_Mg": {"r²SCAN+rVV10": 0.961, "r²SCAN": 0.861, "PBEsol": 0.784, "LDA": 0.888, "one-shot HSE06": 0.775, "methods_agree_on_the_sign": "yes"}, "change_from_the_undoped_film_in_the_top's_vacuum_over_the_bottom's_eV": {"r²SCAN+rVV10": -0.45, "r²SCAN": -0.45, "PBEsol": -0.42, "LDA": -0.42}, "the_film's_own_edges_eV": {"r²SCAN+rVV10": {"top": {"ionisation_energy": 6.89, "electron_affinity": 4.21}, "bottom": {"ionisation_energy": 7.34, "electron_affinity": 4.66}, "gap": 2.68}, "one-shot HSE06": {"top": {"ionisation_energy": 7.73, "electron_affinity": 3.89}, "bottom": {"ionisation_energy": 8.18, "electron_affinity": 4.34}, "gap": 3.84}}, "r²SCAN+rVV10_sites": [{"what": "Mg", "depth_under_the_top_layer_A": 3.39, "coordination": 4.9, "bond_A": 2.014, "bader_charge_e": 1.68}, {"what": "Mg", "depth_under_the_top_layer_A": 1.9, "distances_to_those_before_A": [2.93], "coordination": 3.9, "bond_A": 1.965, "bader_charge_e": 1.67}, {"what": "O vacancy", "depth_under_the_top_layer_A": 3.49, "distances_to_those_before_A": [2.07, 3.0]}]}, "in the middle": {"search": "PET-MAD relaxed 797 starts, of which 23 left the phase, and r²SCAN+rVV10 relaxed 3. Of PET-MAD's starts, 1 came from the forms that like dopants or hosts take. The others ended +0.28 and +0.34 eV from this one.", "r²SCAN+rVV10_change_in_the_bonds_far_from_them_A": 0.01, "that_change_in_each_layer_from_the_top_A": [0.01, 0.06, 0.63, 0.12, 0.02, 0.01], "solution_energy_eV_per_Mg": {"r²SCAN+rVV10": 1.072, "r²SCAN": 0.974, "PBEsol": 0.894, "LDA": 0.99, "one-shot HSE06": 0.891, "methods_agree_on_the_sign": "yes"}, "change_from_the_undoped_film_in_the_top's_vacuum_over_the_bottom's_eV": {"r²SCAN+rVV10": 0.15, "r²SCAN": 0.15, "PBEsol": 0.14, "LDA": 0.14}, "the_film's_own_edges_eV": {"r²SCAN+rVV10": {"top": {"ionisation_energy": 7.31, "electron_affinity": 4.56}, "bottom": {"ionisation_energy": 7.16, "electron_affinity": 4.41}, "gap": 2.75}, "one-shot HSE06": {"top": {"ionisation_energy": 8.15, "electron_affinity": 4.24}, "bottom": {"ionisation_energy": 8.0, "electron_affinity": 4.09}, "gap": 3.92}}, "r²SCAN+rVV10_sites": [{"what": "Mg", "depth_under_the_top_layer_A": 7.02, "coordination": 3.5, "bond_A": 1.942, "bader_charge_e": 1.67}, {"what": "Mg", "depth_under_the_top_layer_A": 5.54, "distances_to_those_before_A": [2.92], "coordination": 5.0, "bond_A": 2.011, "bader_charge_e": 1.68}, {"what": "O vacancy", "depth_under_the_top_layer_A": 5.49, "distances_to_those_before_A": [2.95, 2.07]}]}}, "r²SCAN+rVV10_structure_with_the_dopants_in_the_top_layer": {"cell_A": [[6.084, 0.0, 0.0], [0.0, 5.813, 0.0], [0.0, 0.0, 30.1]], "fractional_positions": {"O": "0.2277 0.7114 0.7670; 0.7633 0.3663 0.7662; 0.2534 0.2501 0.7637; 0.4855 0.9621 0.6980; 0.9867 0.9813 0.6976; 0.5109 0.4722 0.6928; 0.0048 0.4883 0.6914; 0.7458 0.2132 0.6354; 0.2482 0.2134 0.6277; 0.2481 0.7621 0.6265; 0.7474 0.7770 0.6253; 0.9973 0.9726 0.5664; 0.4985 0.9719 0.5662; 0.4997 0.5234 0.5635; 0.9955 0.5235 0.5635; 0.7482 0.2398 0.4996; 0.2482 0.2408 0.4996; 0.2480 0.7526 0.4962; 0.7483 0.7534 0.4956; 0.4982 0.4693 0.4318; 0.9985 0.4692 0.4318; 0.4980 0.0222 0.4297; 0.9987 0.0222 0.4297; 0.7485 0.2215 0.3690; 0.2486 0.2214 0.3689; 0.7487 0.7788 0.3671; 0.2487 0.7787 0.3671; 0.9987 0.4952 0.3049; 0.4989 0.4952 0.3049; 0.4987 0.0016 0.2976; 0.9987 0.0017 0.2976; 0.2487 0.7153 0.2336; 0.7487 0.7153 0.2335; 0.2488 0.2837 0.2330; 0.7488 0.2836 0.2330", "Mg": "0.4772 0.4966 0.7587; 0.7283 0.1532 0.7142", "Ga": "0.0354 0.4707 0.7551; 0.2339 0.9772 0.7322; 0.2606 0.4860 0.6579; 0.7538 0.5129 0.6566; 0.0005 0.0064 0.6344; 0.4910 0.0014 0.6343; 0.2476 0.7318 0.5604; 0.7477 0.7368 0.5594; 0.4979 0.2463 0.5342; 0.9986 0.2465 0.5341; 0.4975 0.7459 0.4613; 0.9989 0.7459 0.4613; 0.7484 0.2586 0.4356; 0.2484 0.2585 0.4355; 0.4987 0.9855 0.3624; 0.9987 0.9855 0.3624; 0.7489 0.5005 0.3390; 0.2489 0.5005 0.3389; 0.2487 0.0002 0.2622; 0.7487 0.0002 0.2622; 0.9988 0.4991 0.2420; 0.4989 0.4991 0.2420"}}, "run_times": ["a crystal's r²SCAN+rVV10 relaxation in VASP, with steps from PET-MAD (10 atoms): 616 s on 16 vCPUs (AMD EPYC).", "a search of the faces with the learned potential PET-MAD, 4 runs (30 to 60 atoms): 108 to 244 s each on 16 vCPUs (AMD EPYC).", "a film's r²SCAN+rVV10 relaxation in VASP, with steps from PET-MAD (30 atoms): 714 s on 16 vCPUs (Intel Xeon).", "a film's r²SCAN+rVV10 relaxation in VASP, with steps from PET-MAD, 8 runs (59 to 60 atoms): 696 to 1,947 s each on 32 vCPUs (AMD EPYC, Intel Xeon).", "a search of the dopants' sites with the learned potential PET-MAD, 12 runs (59 atoms): 161 to 302 s each on 32 vCPUs (AMD EPYC, Intel Xeon).", "a film's single points in VASP, in r²SCAN+rVV10, r²SCAN, PBEsol and the LDA, with Bader's charges by critic2, 4 runs (59 to 60 atoms): 976 to 1,511 s each on 32 vCPUs (AMD EPYC, Intel Xeon).", "a film's one-shot HSE06 single point in VASP, after one in r²SCAN+rVV10, 4 runs (59 to 60 atoms): 1,286 to 2,322 s each on 32 vCPUs (AMD EPYC).", "a crystal's single points in VASP, in r²SCAN+rVV10, r²SCAN, PBEsol and the LDA, with Bader's charges by critic2, 2 runs (10 to 20 atoms): 281 to 349 s each on 16 vCPUs (AMD EPYC, Intel Xeon).", "a crystal's one-shot HSE06 single point in VASP, after one in r²SCAN+rVV10, 2 runs (10 to 20 atoms): 464 to 770 s each on 16 vCPUs (AMD EPYC).", "a crystal's r²SCAN+rVV10 relaxation in VASP, with steps from PET-MAD (2 atoms): 247 s on 8 vCPUs (AMD EPYC).", "a crystal's single points in VASP, in r²SCAN+rVV10, r²SCAN, PBEsol and the LDA, with Bader's charges by critic2 (2 atoms): 237 s on 8 vCPUs (AMD EPYC).", "a crystal's one-shot HSE06 single point in VASP, after one in r²SCAN+rVV10 (2 atoms): 136 s on 8 vCPUs (AMD EPYC).", "a search of the dopants' sites with the learned potential PET-MAD, 2 runs (59 atoms): 24 s each on 8 vCPUs (Intel Xeon)."]}